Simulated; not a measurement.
{"material": "amorphous Si₁O₀.₄₄N₁.₀₄ on GaN", "family": "amorphous insulators on GaN and silicon carbide", "design": {"channel": "GaN", "host": "Si", "guest": "Si", "share": 0.2, "nitrogen": 0.7}, "what": "one periodic stack of amorphous Si₁O₀.₄₄N₁.₀₄ and GaN(0001), with two interfaces", "formula": "Ga120H18N182O26Si55", "method": "Quenched from the melt with the learned potential PET-MAD, and partly relaxed in r²SCAN with the channel's inner planes held. The barriers use this stack's line-up, HSE06 edges for the channel, and dielectric-dependent PBE0 edges for the vibrating glass. The channel is two mirrored halves, whose backs are capped with hydrogen and face each other across a gap.", "check_against_measurements": {"summary": "Barriers for holes were compared with 18 photoemission values from three groups, mostly of simple oxides on GaN. A change of insulator within one group's values was 0.63 eV off, against 1.03 eV for predicting no change, but among the metal oxides alone it was hardly better than predicting no change. Barriers for electrons failed the same check (1.6 eV off, no better than no change), and oxynitrides, the interface's own dipole and the other properties are unchecked.", "properties": {"barrier for holes": {"bar": "missed, with an error in a change of 0.63 eV, where 0.5 was allowed and predicting no change gives 1.03", "least_change_taken_as_resolved": "0.65 eV"}}, "failed": {"barrier for electrons": "an error in a change of 1.63 eV, against a bar of 0.50 and 1.60 for predicting no change"}}, "known_limit": "Against 12 measured cases on GaN and SiC, ten of this method's conduction edges were within about 0.8 eV, as often high as low. MgO's was about 3 eV too low, and that of an oxide of Al and Ti 1.5 eV too high. So a change in the barrier for electrons between insulators was no better than predicting none.", "caveats": ["By our own rule, a cell is partly crystallised if its cations' strongest Bragg peak is over half a perfect crystal's. Glassy ones have 0.15 to 0.4 of it, and some lie between.", "The hybrid's gaps of these glasses can miss those of real films by about 2 eV either way. Silica's is 9.9 eV against a measured 8.9 (Afanas'ev and Stesmans, 2000), and MgO's barriers on GaN are 2.3 eV for holes and 0.1 for electrons, against a measured 1.2 and 2.8 (Supardan and colleagues, 2019)."], "against_photoemission": "This very pair wasn't compared. In the check's Si₃N₄ on GaN, the barrier for holes is 0.53 eV above one group's measured value. Nitrogen moves the valence edge, and this design may miss by another amount.", "quench_ps": 13.8, "partly_crystallised": false, "strongest_bragg_peak_of_the_cations": 0.256, "barriers_ev": {"electrons": 3.15, "holes": -0.516}, "r2scan_gap_at_one_k_point_ev": 0.08, "largest_force_left_ev_angstrom": 0.042, "structure_from_learned_potential": {"lattice_angstrom": [[9.567, 5.524, 0.0], [-9.567, 5.524, 0.0], [0.0, 0.0, 46.874]], "sites_fractional": [["Ga", 0.0215, 0.5019, 0.6033], ["Ga", 0.1682, 0.8353, 0.6015], ["Ga", 0.9933, 0.9952, 0.5977], ["Ga", 0.1791, 0.3286, 0.5999], ["Ga", 0.3481, 0.6835, 0.5981], ["Ga", 0.3407, 0.1657, 0.6037], ["Ga", 0.5008, 0.4997, 0.598], ["Ga", 0.6661, 0.8356, 0.5941], ["Ga", 0.5111, 0.014, 0.597], ["Ga", 0.6793, 0.3475, 0.5976], ["Ga", 0.8365, 0.6646, 0.598], ["Ga", 0.8319, 0.166, 0.5925], ["N", 0.1728, 0.67, 0.5859], ["N", 0.3354, 0.9998, 0.586], ["N", 0.1696, 0.1579, 0.5851], ["N", 0.3371, 0.506, 0.5865], ["N", 0.5078, 0.8452, 0.5821], ["N", 0.5016, 0.3343, 0.5854], ["N", 0.6668, 0.6667, 0.5845], ["N", 0.8319, 0.0008, 0.5822], ["N", 0.6753, 0.181, 0.5822], ["N", 0.853, 0.506, 0.5856], ["N", 0.0009, 0.8327, 0.5857], ["N", 0.0081, 0.3307, 0.5876], ["Ga", 0.1667, 0.6674, 0.5441], ["Ga", 0.3324, 0.0001, 0.5442], ["Ga", 0.168, 0.165, 0.5438], ["Ga", 0.3339, 0.5011, 0.5436], ["Ga", 0.5, 0.8347, 0.5417], ["Ga", 0.4987, 0.3319, 0.5436], ["Ga", 0.6664, 0.6656, 0.5426], ["Ga", 0.8337, 0.9997, 0.5411], ["Ga", 0.6663, 0.1681, 0.5414], ["Ga", 0.8367, 0.5005, 0.5437], ["Ga", 0.001, 0.8332, 0.5436], ["Ga", 0.0027, 0.3354, 0.5435], ["N", 0.0, 0.5, 0.5295], ["N", 0.1667, 0.8333, 0.5295], ["N", 0.0, 0.0, 0.5295], ["N", 0.1667, 0.3333, 0.5295], ["N", 0.3333, 0.6667, 0.5295], ["N", 0.3333, 0.1667, 0.5295], ["N", 0.5, 0.5, 0.5295], ["N", 0.6667, 0.8333, 0.5295], ["N", 0.5, 0.0, 0.5295], ["N", 0.6667, 0.3333, 0.5295], ["N", 0.8333, 0.6667, 0.5295], ["N", 0.8333, 0.1667, 0.5295], ["Ga", 0.0, 0.5, 0.4878], ["Ga", 0.1667, 0.8333, 0.4878], ["Ga", 0.0, 0.0, 0.4878], ["Ga", 0.1667, 0.3333, 0.4878], ["Ga", 0.3333, 0.6667, 0.4878], ["Ga", 0.3333, 0.1667, 0.4878], ["Ga", 0.5, 0.5, 0.4878], ["Ga", 0.6667, 0.8333, 0.4878], ["Ga", 0.5, 0.0, 0.4878], ["Ga", 0.6667, 0.3333, 0.4878], ["Ga", 0.8333, 0.6667, 0.4878], ["Ga", 0.8333, 0.1667, 0.4878], ["N", 0.1667, 0.6667, 0.4741], ["N", 0.3333, 1.0, 0.4741], ["N", 0.1667, 0.1667, 0.4741], ["N", 0.3333, 0.5, 0.4741], ["N", 0.5, 0.8333, 0.4741], ["N", 0.5, 0.3333, 0.4741], ["N", 0.6667, 0.6667, 0.4741], ["N", 0.8333, 1.0, 0.4741], ["N", 0.6667, 0.1667, 0.4741], ["N", 0.8333, 0.5, 0.4741], ["N", 0.0, 0.8333, 0.4741], ["N", 1.0, 0.3333, 0.4741], ["Ga", 0.1667, 0.6667, 0.4323], ["Ga", 0.3333, 1.0, 0.4323], ["Ga", 0.1667, 0.1667, 0.4323], ["Ga", 0.3333, 0.5, 0.4323], ["Ga", 0.5, 0.8333, 0.4323], ["Ga", 0.5, 0.3333, 0.4323], ["Ga", 0.6667, 0.6667, 0.4323], ["Ga", 0.8333, 1.0, 0.4323], ["Ga", 0.6667, 0.1667, 0.4323], ["Ga", 0.8333, 0.5, 0.4323], ["Ga", 0.0, 0.8333, 0.4323], ["Ga", 1.0, 0.3333, 0.4323], ["N", 0.0, 0.5, 0.4187], ["N", 0.1667, 0.8333, 0.4187], ["N", 0.0, 0.0, 0.4187], ["N", 0.1667, 0.3333, 0.4187], ["N", 0.3333, 0.6667, 0.4187], ["N", 0.3333, 0.1667, 0.4187], ["N", 0.5, 0.5, 0.4187], ["N", 0.6667, 0.8333, 0.4187], ["N", 0.5, 0.0, 0.4187], ["N", 0.6667, 0.3333, 0.4187], ["N", 0.8333, 0.6667, 0.4187], ["N", 0.8333, 0.1667, 0.4187], ["Ga", 0.0, 0.5, 0.3769], ["Ga", 0.1667, 0.8333, 0.3769], ["Ga", 0.0, 0.0, 0.3769], ["Ga", 0.1667, 0.3333, 0.3769], ["Ga", 0.3333, 0.6667, 0.3769], ["Ga", 0.3333, 0.1667, 0.3769], ["Ga", 0.5, 0.5, 0.3769], ["Ga", 0.6667, 0.8333, 0.3769], ["Ga", 0.5, 0.0, 0.3769], ["Ga", 0.6667, 0.3333, 0.3769], ["Ga", 0.8333, 0.6667, 0.3769], ["Ga", 0.8333, 0.1667, 0.3769], ["N", 0.1667, 0.6667, 0.3633], ["N", 0.3333, 1.0, 0.3633], ["N", 0.1667, 0.1667, 0.3633], ["N", 0.3333, 0.5, 0.3633], ["N", 0.5, 0.8333, 0.3633], ["N", 0.5, 0.3333, 0.3633], ["N", 0.6667, 0.6667, 0.3633], ["N", 0.8333, 1.0, 0.3633], ["N", 0.6667, 0.1667, 0.3633], ["N", 0.8333, 0.5, 0.3633], ["N", 0.0, 0.8333, 0.3633], ["N", 1.0, 0.3333, 0.3633], ["H", 0.3333, 1.0, 0.3415], ["H", 0.1667, 0.1667, 0.3415], ["H", 0.3333, 0.5, 0.3415], ["H", 0.5, 0.8333, 0.3415], ["H", 0.6667, 0.6667, 0.3415], ["H", 0.6667, 0.1667, 0.3415], ["H", 0.8333, 0.5, 0.3415], ["H", 0.0, 0.8333, 0.3415], ["H", 1.0, 0.3333, 0.3415], ["Ga", 0.9955, 0.4924, 0.0024], ["Ga", 0.1595, 0.8262, 0.0029], ["Ga", 0.997, 0.0002, 0.0022], ["Ga", 0.1607, 0.33, 0.9988], ["Ga", 0.3282, 0.6632, 0.9998], ["Ga", 0.3311, 0.1551, 0.9993], ["Ga", 0.4988, 0.495, 0.0029], ["Ga", 0.6543, 0.8276, 0.9977], ["Ga", 0.4836, 0.0093, 0.9987], ["Ga", 0.664, 0.3326, 0.9973], ["Ga", 0.8319, 0.666, 0.0044], ["Ga", 0.8217, 0.1574, 0.9956], ["N", 0.1622, 0.6594, 0.0148], ["N", 0.3197, 0.9894, 0.017], ["N", 0.1698, 0.1683, 0.013], ["N", 0.3312, 0.4957, 0.0139], ["N", 0.4925, 0.8389, 0.0114], ["N", 0.4975, 0.3275, 0.0131], ["N", 0.6637, 0.6671, 0.0142], ["N", 0.8227, 0.994, 0.0118], ["N", 0.6591, 0.1652, 0.0119], ["N", 0.8294, 0.4962, 0.0147], ["N", 0.9957, 0.8328, 0.0152], ["N", 0.9898, 0.3218, 0.0134], ["Ga", 0.1667, 0.6657, 0.0561], ["Ga", 0.3327, 0.9991, 0.057], ["Ga", 0.1685, 0.1681, 0.055], ["Ga", 0.3324, 0.499, 0.0555], ["Ga", 0.4989, 0.8348, 0.0543], ["Ga", 0.5003, 0.3319, 0.0552], ["Ga", 0.6661, 0.6677, 0.056], ["Ga", 0.8309, 0.9998, 0.0545], ["Ga", 0.6662, 0.1667, 0.0542], ["Ga", 0.8325, 0.4982, 0.056], ["Ga", 0.0003, 0.834, 0.0566], ["Ga", 0.9984, 0.3307, 0.055], ["N", 0.0, 0.5, 0.0691], ["N", 0.1667, 0.8333, 0.0691], ["N", 0.0, 0.0, 0.0691], ["N", 0.1667, 0.3333, 0.0691], ["N", 0.3333, 0.6667, 0.0691], ["N", 0.3333, 0.1667, 0.0691], ["N", 0.5, 0.5, 0.0691], ["N", 0.6667, 0.8333, 0.0691], ["N", 0.5, 0.0, 0.0691], ["N", 0.6667, 0.3333, 0.0691], ["N", 0.8333, 0.6667, 0.0691], ["N", 0.8333, 0.1667, 0.0691], ["Ga", 0.0, 0.5, 0.1108], ["Ga", 0.1667, 0.8333, 0.1108], ["Ga", 0.0, 0.0, 0.1108], ["Ga", 0.1667, 0.3333, 0.1108], ["Ga", 0.3333, 0.6667, 0.1108], ["Ga", 0.3333, 0.1667, 0.1108], ["Ga", 0.5, 0.5, 0.1108], ["Ga", 0.6667, 0.8333, 0.1108], ["Ga", 0.5, 0.0, 0.1108], ["Ga", 0.6667, 0.3333, 0.1108], ["Ga", 0.8333, 0.6667, 0.1108], ["Ga", 0.8333, 0.1667, 0.1108], ["N", 0.1667, 0.6667, 0.1245], ["N", 0.3333, 1.0, 0.1245], ["N", 0.1667, 0.1667, 0.1245], ["N", 0.3333, 0.5, 0.1245], ["N", 0.5, 0.8333, 0.1245], ["N", 0.5, 0.3333, 0.1245], ["N", 0.6667, 0.6667, 0.1245], ["N", 0.8333, 1.0, 0.1245], ["N", 0.6667, 0.1667, 0.1245], ["N", 0.8333, 0.5, 0.1245], ["N", 0.0, 0.8333, 0.1245], ["N", 1.0, 0.3333, 0.1245], ["Ga", 0.1667, 0.6667, 0.1662], ["Ga", 0.3333, 1.0, 0.1662], ["Ga", 0.1667, 0.1667, 0.1662], ["Ga", 0.3333, 0.5, 0.1662], ["Ga", 0.5, 0.8333, 0.1662], ["Ga", 0.5, 0.3333, 0.1662], ["Ga", 0.6667, 0.6667, 0.1662], ["Ga", 0.8333, 1.0, 0.1662], ["Ga", 0.6667, 0.1667, 0.1662], ["Ga", 0.8333, 0.5, 0.1662], ["Ga", 0.0, 0.8333, 0.1662], ["Ga", 1.0, 0.3333, 0.1662], ["N", 0.0, 0.5, 0.1799], ["N", 0.1667, 0.8333, 0.1799], ["N", 0.0, 0.0, 0.1799], ["N", 0.1667, 0.3333, 0.1799], ["N", 0.3333, 0.6667, 0.1799], ["N", 0.3333, 0.1667, 0.1799], ["N", 0.5, 0.5, 0.1799], ["N", 0.6667, 0.8333, 0.1799], ["N", 0.5, 0.0, 0.1799], ["N", 0.6667, 0.3333, 0.1799], ["N", 0.8333, 0.6667, 0.1799], ["N", 0.8333, 0.1667, 0.1799], ["Ga", 0.0, 0.5, 0.2216], ["Ga", 0.1667, 0.8333, 0.2216], ["Ga", 0.0, 0.0, 0.2216], ["Ga", 0.1667, 0.3333, 0.2216], ["Ga", 0.3333, 0.6667, 0.2216], ["Ga", 0.3333, 0.1667, 0.2216], ["Ga", 0.5, 0.5, 0.2216], ["Ga", 0.6667, 0.8333, 0.2216], ["Ga", 0.5, 0.0, 0.2216], ["Ga", 0.6667, 0.3333, 0.2216], ["Ga", 0.8333, 0.6667, 0.2216], ["Ga", 0.8333, 0.1667, 0.2216], ["N", 0.1667, 0.6667, 0.2353], ["N", 0.3333, 1.0, 0.2353], ["N", 0.1667, 0.1667, 0.2353], ["N", 0.3333, 0.5, 0.2353], ["N", 0.5, 0.8333, 0.2353], ["N", 0.5, 0.3333, 0.2353], ["N", 0.6667, 0.6667, 0.2353], ["N", 0.8333, 1.0, 0.2353], ["N", 0.6667, 0.1667, 0.2353], ["N", 0.8333, 0.5, 0.2353], ["N", 0.0, 0.8333, 0.2353], ["N", 1.0, 0.3333, 0.2353], ["H", 0.3333, 1.0, 0.257], ["H", 0.1667, 0.1667, 0.257], ["H", 0.3333, 0.5, 0.257], ["H", 0.5, 0.8333, 0.257], ["H", 0.6667, 0.6667, 0.257], ["H", 0.6667, 0.1667, 0.257], ["H", 0.8333, 0.5, 0.257], ["H", 0.0, 0.8333, 0.257], ["H", 1.0, 0.3333, 0.257], ["Si", 0.6889, 0.5209, 0.9469], ["O", 0.5163, 0.3129, 0.7296], ["N", 0.0178, 0.3181, 0.8629], ["O", 0.898, 0.858, 0.9213], ["N", 0.2454, 0.7073, 0.6873], ["Si", 0.5959, 0.8589, 0.8759], ["N", 0.4002, 0.1475, 0.642], ["N", 0.5272, 0.9221, 0.6859], ["N", 0.1854, 0.1005, 0.8006], ["N", 0.3965, 0.8239, 0.7369], ["Si", 0.4636, 0.0695, 0.8258], ["Si", 0.7298, 0.6183, 0.823], ["Si", 0.2443, 0.9879, 0.7842], ["N", 0.1049, 0.423, 0.8076], ["O", 0.0207, 0.7319, 0.6934], ["N", 0.0428, 0.2376, 0.6747], ["N", 0.8182, 0.1793, 0.7138], ["N", 0.1559, 0.517, 0.91], ["Si", 0.3174, 0.5936, 0.8933], ["N", 0.9486, 0.3847, 0.7572], ["Si", 0.2031, 0.0037, 0.8857], ["N", 0.5743, 0.8162, 0.7807], ["N", 0.1763, 0.0943, 0.8629], ["N", 0.6549, 0.2802, 0.8718], ["O", 0.6527, 0.8582, 0.6349], ["N", 0.8007, 0.7436, 0.7287], ["O", 0.4228, 0.3471, 0.7746], ["Si", 0.8323, 0.3418, 0.9458], ["O", 0.7829, 0.6375, 0.6353], ["N", 0.1487, 0.7954, 0.6419], ["Si", 0.9935, 0.7067, 0.7922], ["Si", 0.6814, 0.0099, 0.7043], ["O", 0.8768, 0.5836, 0.7722], ["O", 0.9004, 0.7398, 0.8741], ["Si", 0.0085, 0.685, 0.8823], ["N", 0.9388, 0.0007, 0.6361], ["Si", 0.4905, 0.2529, 0.762], ["N", 0.2849, 0.3466, 0.8218], ["O", 0.2902, 0.5208, 0.8624], ["Si", 0.0141, 0.0976, 0.7912], ["N", 0.4725, 0.9997, 0.8578], ["Si", 0.0789, 0.6261, 0.697], ["N", 0.879, 0.9658, 0.7721], ["N", 0.652, 0.5054, 0.6881], ["O", 0.9918, 0.6623, 0.917], ["Si", 0.6665, 0.501, 0.6515], ["Si", 0.5514, 0.3446, 0.855], ["Si", 0.8229, 0.1392, 0.9195], ["Si", 0.6801, 0.2002, 0.8018], ["N", 0.1408, 0.0314, 0.6689], ["N", 0.3763, 0.0858, 0.7637], ["N", 0.2914, 0.4742, 0.6829], ["Si", 0.5506, 0.555, 0.8937], ["N", 0.5962, 0.6342, 0.8192], ["Si", 0.0134, 0.0135, 0.9313], ["O", 0.6052, 0.7772, 0.9592], ["N", 0.8737, 0.3138, 0.9122], ["Si", 0.1044, 0.3992, 0.769], ["N", 0.4791, 0.4132, 0.8747], ["O", 0.129, 0.7916, 0.964], ["Si", 0.8035, 0.4006, 0.8511], ["N", 0.6959, 0.581, 0.9141], ["Si", 0.8132, 0.4254, 0.7617], ["N", 0.3216, 0.9237, 0.8097], ["Si", 0.5339, 0.9018, 0.6493], ["Si", 0.2643, 0.7484, 0.8098], ["N", 0.386, 0.7605, 0.6362], ["Si", 0.2576, 0.4849, 0.8284], ["Si", 0.9688, 0.2825, 0.829], ["O", 0.1356, 0.3478, 0.96], ["N", 0.591, 0.0632, 0.6352], ["O", 0.8889, 0.7278, 0.8142], ["N", 0.2984, 0.9667, 0.6921], ["Si", 0.3703, 0.8657, 0.7044], ["N", 0.6571, 0.3065, 0.7775], ["Si", 0.6359, 0.3627, 0.7062], ["Si", 0.57, 0.1962, 0.6499], ["O", 0.7197, 0.7514, 0.6742], ["N", 0.1149, 0.5165, 0.6422], ["N", 0.7843, 0.4123, 0.7251], ["Si", 0.1384, 0.8746, 0.6729], ["Si", 0.893, 0.3476, 0.7221], ["O", 0.4991, 0.4778, 0.6417], ["Si", 0.159, 0.4928, 0.9466], ["N", 0.4005, 0.098, 0.9668], ["N", 0.4127, 0.7741, 0.8877], ["Si", 0.2685, 0.2811, 0.7872], ["N", 0.7915, 0.0065, 0.6797], ["Si", 0.3201, 0.1168, 0.6745], ["O", 0.3604, 0.2765, 0.6847], ["Si", 0.351, 0.8842, 0.8814], ["Si", 0.117, 0.4173, 0.6718], ["Si", 0.7232, 0.9672, 0.7724], ["O", 0.602, 0.8647, 0.8407], ["N", 0.6788, 0.362, 0.6379], ["N", 0.4298, 0.2061, 0.8337], ["N", 0.8217, 0.3033, 0.8242], ["Si", 0.8556, 0.9047, 0.7373], ["O", 0.0203, 0.0243, 0.9646], ["Si", 0.5391, 0.7448, 0.8146], ["Si", 0.3298, 0.055, 0.9351], ["N", 0.3549, 0.6635, 0.8159], ["Si", 0.4725, 0.6339, 0.9479], ["N", 0.1767, 0.8321, 0.8791], ["N", 0.7939, 0.1743, 0.9559], ["O", 0.5928, 0.2247, 0.6851], ["N", 0.3199, 0.6207, 0.9603], ["Si", 0.5179, 0.7808, 0.7444], ["N", 0.701, 0.377, 0.9559], ["O", 0.7257, 0.1051, 0.783], ["N", 0.9529, 0.5203, 0.8701], ["N", 0.707, 0.4708, 0.8377], ["N", 0.222, 0.2824, 0.6367], ["N", 0.5143, 0.6441, 0.7217], ["Si", 0.999, 0.6581, 0.9505], ["N", 0.4065, 0.0363, 0.9047], ["N", 0.4287, 0.5654, 0.9147], ["N", 0.019, 0.4545, 0.6974], ["Si", 0.3496, 0.3827, 0.6616], ["N", 0.999, 0.4996, 0.9595], ["O", 0.9752, 0.0425, 0.7194], ["N", 0.0953, 0.6565, 0.8085], ["N", 0.1182, 0.2476, 0.77], ["Si", 0.0065, 0.4134, 0.8883], ["Si", 0.6762, 0.6626, 0.7047], ["N", 0.6559, 0.7463, 0.8847], ["O", 0.8462, 0.6471, 0.9628], ["O", 0.951, 0.1062, 0.9172], ["Si", 0.0837, 0.1333, 0.6531], ["Si", 0.7899, 0.8954, 0.656], ["N", 0.1773, 0.0344, 0.921], ["Si", 0.9272, 0.1284, 0.6984], ["O", 0.0932, 0.8529, 0.7746], ["N", 0.9414, 0.1262, 0.819], ["Si", 0.2636, 0.1885, 0.8353], ["Si", 0.7963, 0.7449, 0.8987], ["O", 0.5441, 0.519, 0.9619], ["N", 0.6882, 0.9256, 0.7352], ["Si", 0.2255, 0.6952, 0.65], ["Si", 0.3387, 0.5323, 0.7182], ["N", 0.2365, 0.4968, 0.7455], ["Si", 0.5828, 0.1135, 0.8835], ["N", 0.679, 0.0334, 0.895]]}, "structure_after_r2scan": {"lattice_angstrom": [[9.567, 5.524, 0.0], [-9.567, 5.524, 0.0], [0.0, 0.0, 46.874]], "sites_fractional": [["Ga", 0.0236, 0.5028, 0.6036], ["Ga", 0.1693, 0.8355, 0.6018], ["Ga", 0.9947, 0.9969, 0.5977], ["Ga", 0.1798, 0.3292, 0.6002], ["Ga", 0.3489, 0.6842, 0.5985], ["Ga", 0.3424, 0.1673, 0.6039], ["Ga", 0.502, 0.5003, 0.5982], ["Ga", 0.6671, 0.8364, 0.5944], ["Ga", 0.5114, 0.0145, 0.5973], ["Ga", 0.6803, 0.3485, 0.5977], ["Ga", 0.8381, 0.6656, 0.5981], ["Ga", 0.8312, 0.1659, 0.5935], ["N", 0.1742, 0.671, 0.5858], ["N", 0.3364, 0.0006, 0.586], ["N", 0.1705, 0.1589, 0.5851], ["N", 0.3383, 0.5066, 0.5865], ["N", 0.509, 0.8461, 0.5823], ["N", 0.5027, 0.3356, 0.5853], ["N", 0.6677, 0.6677, 0.5846], ["N", 0.8325, 0.0016, 0.5823], ["N", 0.6756, 0.1817, 0.5823], ["N", 0.854, 0.5069, 0.5856], ["N", 0.0023, 0.8337, 0.5857], ["N", 0.0083, 0.3306, 0.5876], ["Ga", 0.1668, 0.6676, 0.5443], ["Ga", 0.3325, 0.0001, 0.5444], ["Ga", 0.1682, 0.1651, 0.5439], ["Ga", 0.3341, 0.5012, 0.5439], ["Ga", 0.5002, 0.8349, 0.5419], ["Ga", 0.4988, 0.332, 0.5438], ["Ga", 0.6665, 0.6658, 0.5428], ["Ga", 0.8337, 1.0, 0.5414], ["Ga", 0.6666, 0.1683, 0.5417], ["Ga", 0.837, 0.5008, 0.5439], ["Ga", 0.0012, 0.8333, 0.5438], ["Ga", 0.0025, 0.3351, 0.5439], ["N", 0.0, 0.5, 0.5295], ["N", 0.1667, 0.8333, 0.5295], ["N", 0.0, 0.0, 0.5295], ["N", 0.1667, 0.3333, 0.5295], ["N", 0.3333, 0.6667, 0.5295], ["N", 0.3333, 0.1667, 0.5295], ["N", 0.5, 0.5, 0.5295], ["N", 0.6667, 0.8333, 0.5295], ["N", 0.5, 0.0, 0.5295], ["N", 0.6667, 0.3333, 0.5295], ["N", 0.8333, 0.6667, 0.5295], ["N", 0.8333, 0.1667, 0.5295], ["Ga", 0.0, 0.5, 0.4878], ["Ga", 0.1667, 0.8333, 0.4878], ["Ga", 0.0, 0.0, 0.4878], ["Ga", 0.1667, 0.3333, 0.4878], ["Ga", 0.3333, 0.6667, 0.4878], ["Ga", 0.3333, 0.1667, 0.4878], ["Ga", 0.5, 0.5, 0.4878], ["Ga", 0.6667, 0.8333, 0.4878], ["Ga", 0.5, 0.0, 0.4878], ["Ga", 0.6667, 0.3333, 0.4878], ["Ga", 0.8333, 0.6667, 0.4878], ["Ga", 0.8333, 0.1667, 0.4878], ["N", 0.1667, 0.6667, 0.4741], ["N", 0.3333, 1.0, 0.4741], ["N", 0.1667, 0.1667, 0.4741], ["N", 0.3333, 0.5, 0.4741], ["N", 0.5, 0.8333, 0.4741], ["N", 0.5, 0.3333, 0.4741], ["N", 0.6667, 0.6667, 0.4741], ["N", 0.8333, 1.0, 0.4741], ["N", 0.6667, 0.1667, 0.4741], ["N", 0.8333, 0.5, 0.4741], ["N", 0.0, 0.8333, 0.4741], ["N", 1.0, 0.3333, 0.4741], ["Ga", 0.1667, 0.6667, 0.4323], ["Ga", 0.3333, 1.0, 0.4323], ["Ga", 0.1667, 0.1667, 0.4323], ["Ga", 0.3333, 0.5, 0.4323], ["Ga", 0.5, 0.8333, 0.4323], ["Ga", 0.5, 0.3333, 0.4323], ["Ga", 0.6667, 0.6667, 0.4323], ["Ga", 0.8333, 1.0, 0.4323], ["Ga", 0.6667, 0.1667, 0.4323], ["Ga", 0.8333, 0.5, 0.4323], ["Ga", 0.0, 0.8333, 0.4323], ["Ga", 1.0, 0.3333, 0.4323], ["N", 0.0, 0.5, 0.4187], ["N", 0.1667, 0.8333, 0.4187], ["N", 0.0, 0.0, 0.4187], ["N", 0.1667, 0.3333, 0.4187], ["N", 0.3333, 0.6667, 0.4187], ["N", 0.3333, 0.1667, 0.4187], ["N", 0.5, 0.5, 0.4187], ["N", 0.6667, 0.8333, 0.4187], ["N", 0.5, 0.0, 0.4187], ["N", 0.6667, 0.3333, 0.4187], ["N", 0.8333, 0.6667, 0.4187], ["N", 0.8333, 0.1667, 0.4187], ["Ga", 0.0, 0.5, 0.3769], ["Ga", 0.1667, 0.8333, 0.3769], ["Ga", 0.0, 0.0, 0.3769], ["Ga", 0.1667, 0.3333, 0.3769], ["Ga", 0.3333, 0.6667, 0.3769], ["Ga", 0.3333, 0.1667, 0.3769], ["Ga", 0.5, 0.5, 0.3769], ["Ga", 0.6667, 0.8333, 0.3769], ["Ga", 0.5, 0.0, 0.3769], ["Ga", 0.6667, 0.3333, 0.3769], ["Ga", 0.8333, 0.6667, 0.3769], ["Ga", 0.8333, 0.1667, 0.3769], ["N", 0.1667, 0.6667, 0.3633], ["N", 0.3333, 1.0, 0.3633], ["N", 0.1667, 0.1667, 0.3633], ["N", 0.3333, 0.5, 0.3633], ["N", 0.5, 0.8333, 0.3633], ["N", 0.5, 0.3333, 0.3633], ["N", 0.6667, 0.6667, 0.3633], ["N", 0.8333, 1.0, 0.3633], ["N", 0.6667, 0.1667, 0.3633], ["N", 0.8333, 0.5, 0.3633], ["N", 0.0, 0.8333, 0.3633], ["N", 1.0, 0.3333, 0.3633], ["H", 0.3333, 1.0, 0.3415], ["H", 0.1667, 0.1667, 0.3415], ["H", 0.3333, 0.5, 0.3415], ["H", 0.5, 0.8333, 0.3415], ["H", 0.6667, 0.6667, 0.3415], ["H", 0.6667, 0.1667, 0.3415], ["H", 0.8333, 0.5, 0.3415], ["H", 0.0, 0.8333, 0.3415], ["H", 1.0, 0.3333, 0.3415], ["Ga", 0.9956, 0.4933, 0.0022], ["Ga", 0.1601, 0.8273, 0.0028], ["Ga", 0.9979, 0.0015, 0.0016], ["Ga", 0.1606, 0.3309, 0.9985], ["Ga", 0.3284, 0.6648, 0.9998], ["Ga", 0.3305, 0.156, 0.999], ["Ga", 0.4987, 0.4956, 0.0026], ["Ga", 0.6548, 0.8281, 0.998], ["Ga", 0.4843, 0.0108, 0.9984], ["Ga", 0.6637, 0.3332, 0.9971], ["Ga", 0.8318, 0.6665, 0.0042], ["Ga", 0.8222, 0.1583, 0.9954], ["N", 0.1622, 0.6601, 0.0149], ["N", 0.3203, 0.9905, 0.0168], ["N", 0.17, 0.1699, 0.0131], ["N", 0.3317, 0.4968, 0.0138], ["N", 0.493, 0.8398, 0.0116], ["N", 0.4978, 0.3284, 0.013], ["N", 0.6639, 0.6672, 0.0143], ["N", 0.8236, 0.995, 0.0117], ["N", 0.6597, 0.1664, 0.0119], ["N", 0.8298, 0.4971, 0.0147], ["N", 0.9958, 0.8339, 0.015], ["N", 0.9903, 0.3232, 0.0134], ["Ga", 0.1666, 0.6658, 0.056], ["Ga", 0.3327, 0.9991, 0.0568], ["Ga", 0.1687, 0.1685, 0.0549], ["Ga", 0.3323, 0.499, 0.0553], ["Ga", 0.4988, 0.8352, 0.0542], ["Ga", 0.5002, 0.332, 0.055], ["Ga", 0.6662, 0.6677, 0.0559], ["Ga", 0.831, 0.9999, 0.0543], ["Ga", 0.6661, 0.1668, 0.0541], ["Ga", 0.8325, 0.4983, 0.0559], ["Ga", 0.0002, 0.8342, 0.0563], ["Ga", 0.9984, 0.3309, 0.0549], ["N", 0.0, 0.5, 0.0691], ["N", 0.1667, 0.8333, 0.0691], ["N", 0.0, 0.0, 0.0691], ["N", 0.1667, 0.3333, 0.0691], ["N", 0.3333, 0.6667, 0.0691], ["N", 0.3333, 0.1667, 0.0691], ["N", 0.5, 0.5, 0.0691], ["N", 0.6667, 0.8333, 0.0691], ["N", 0.5, 0.0, 0.0691], ["N", 0.6667, 0.3333, 0.0691], ["N", 0.8333, 0.6667, 0.0691], ["N", 0.8333, 0.1667, 0.0691], ["Ga", 0.0, 0.5, 0.1108], ["Ga", 0.1667, 0.8333, 0.1108], ["Ga", 0.0, 0.0, 0.1108], ["Ga", 0.1667, 0.3333, 0.1108], ["Ga", 0.3333, 0.6667, 0.1108], ["Ga", 0.3333, 0.1667, 0.1108], ["Ga", 0.5, 0.5, 0.1108], ["Ga", 0.6667, 0.8333, 0.1108], ["Ga", 0.5, 0.0, 0.1108], ["Ga", 0.6667, 0.3333, 0.1108], ["Ga", 0.8333, 0.6667, 0.1108], ["Ga", 0.8333, 0.1667, 0.1108], ["N", 0.1667, 0.6667, 0.1245], ["N", 0.3333, 1.0, 0.1245], ["N", 0.1667, 0.1667, 0.1245], ["N", 0.3333, 0.5, 0.1245], ["N", 0.5, 0.8333, 0.1245], ["N", 0.5, 0.3333, 0.1245], ["N", 0.6667, 0.6667, 0.1245], ["N", 0.8333, 1.0, 0.1245], ["N", 0.6667, 0.1667, 0.1245], ["N", 0.8333, 0.5, 0.1245], ["N", 0.0, 0.8333, 0.1245], ["N", 1.0, 0.3333, 0.1245], ["Ga", 0.1667, 0.6667, 0.1662], ["Ga", 0.3333, 1.0, 0.1662], ["Ga", 0.1667, 0.1667, 0.1662], ["Ga", 0.3333, 0.5, 0.1662], ["Ga", 0.5, 0.8333, 0.1662], ["Ga", 0.5, 0.3333, 0.1662], ["Ga", 0.6667, 0.6667, 0.1662], ["Ga", 0.8333, 1.0, 0.1662], ["Ga", 0.6667, 0.1667, 0.1662], ["Ga", 0.8333, 0.5, 0.1662], ["Ga", 0.0, 0.8333, 0.1662], ["Ga", 1.0, 0.3333, 0.1662], ["N", 0.0, 0.5, 0.1799], ["N", 0.1667, 0.8333, 0.1799], ["N", 0.0, 0.0, 0.1799], ["N", 0.1667, 0.3333, 0.1799], ["N", 0.3333, 0.6667, 0.1799], ["N", 0.3333, 0.1667, 0.1799], ["N", 0.5, 0.5, 0.1799], ["N", 0.6667, 0.8333, 0.1799], ["N", 0.5, 0.0, 0.1799], ["N", 0.6667, 0.3333, 0.1799], ["N", 0.8333, 0.6667, 0.1799], ["N", 0.8333, 0.1667, 0.1799], ["Ga", 0.0, 0.5, 0.2216], ["Ga", 0.1667, 0.8333, 0.2216], ["Ga", 0.0, 0.0, 0.2216], ["Ga", 0.1667, 0.3333, 0.2216], ["Ga", 0.3333, 0.6667, 0.2216], ["Ga", 0.3333, 0.1667, 0.2216], ["Ga", 0.5, 0.5, 0.2216], ["Ga", 0.6667, 0.8333, 0.2216], ["Ga", 0.5, 0.0, 0.2216], ["Ga", 0.6667, 0.3333, 0.2216], ["Ga", 0.8333, 0.6667, 0.2216], ["Ga", 0.8333, 0.1667, 0.2216], ["N", 0.1667, 0.6667, 0.2353], ["N", 0.3333, 1.0, 0.2353], ["N", 0.1667, 0.1667, 0.2353], ["N", 0.3333, 0.5, 0.2353], ["N", 0.5, 0.8333, 0.2353], ["N", 0.5, 0.3333, 0.2353], ["N", 0.6667, 0.6667, 0.2353], ["N", 0.8333, 1.0, 0.2353], ["N", 0.6667, 0.1667, 0.2353], ["N", 0.8333, 0.5, 0.2353], ["N", 0.0, 0.8333, 0.2353], ["N", 1.0, 0.3333, 0.2353], ["H", 0.3333, 1.0, 0.257], ["H", 0.1667, 0.1667, 0.257], ["H", 0.3333, 0.5, 0.257], ["H", 0.5, 0.8333, 0.257], ["H", 0.6667, 0.6667, 0.257], ["H", 0.6667, 0.1667, 0.257], ["H", 0.8333, 0.5, 0.257], ["H", 0.0, 0.8333, 0.257], ["H", 1.0, 0.3333, 0.257], ["Si", 0.6887, 0.5218, 0.9468], ["O", 0.5198, 0.3185, 0.7298], ["N", 0.0251, 0.3291, 0.8625], ["O", 0.8959, 0.8602, 0.923], ["N", 0.2491, 0.7085, 0.6878], ["Si", 0.5976, 0.864, 0.8766], ["N", 0.4025, 0.1481, 0.6419], ["N", 0.5312, 0.925, 0.686], ["N", 0.1881, 0.1088, 0.8005], ["N", 0.4006, 0.8293, 0.7372], ["Si", 0.4666, 0.0771, 0.8261], ["Si", 0.7305, 0.6224, 0.8233], ["Si", 0.247, 0.9954, 0.7849], ["N", 0.1101, 0.4329, 0.8075], ["O", 0.0256, 0.734, 0.6937], ["N", 0.0454, 0.2391, 0.6744], ["N", 0.8203, 0.1835, 0.7127], ["N", 0.158, 0.522, 0.9101], ["Si", 0.3201, 0.6004, 0.8936], ["N", 0.9513, 0.3896, 0.7568], ["Si", 0.1892, 0.0016, 0.8844], ["N", 0.5786, 0.8227, 0.7813], ["N", 0.1697, 0.0979, 0.8621], ["N", 0.6557, 0.2849, 0.8724], ["O", 0.6555, 0.8626, 0.6348], ["N", 0.8066, 0.751, 0.7278], ["O", 0.4271, 0.3554, 0.7746], ["Si", 0.8338, 0.3434, 0.9457], ["O", 0.7861, 0.6402, 0.6353], ["N", 0.1494, 0.7951, 0.642], ["Si", 0.9966, 0.711, 0.7922], ["Si", 0.6853, 0.0126, 0.7044], ["O", 0.8845, 0.5913, 0.7712], ["O", 0.9044, 0.7485, 0.8752], ["Si", 0.0098, 0.6892, 0.8826], ["N", 0.94, 0.0006, 0.6361], ["Si", 0.4954, 0.2617, 0.7623], ["N", 0.2873, 0.3551, 0.8215], ["O", 0.2974, 0.5299, 0.8627], ["Si", 0.0195, 0.1062, 0.7908], ["N", 0.4741, 0.0062, 0.8581], ["Si", 0.083, 0.6277, 0.6982], ["N", 0.8835, 0.9733, 0.7722], ["N", 0.6528, 0.5083, 0.6881], ["O", 0.994, 0.6656, 0.9172], ["Si", 0.6684, 0.5045, 0.6518], ["Si", 0.5517, 0.3491, 0.8557], ["Si", 0.8238, 0.1419, 0.9191], ["Si", 0.6823, 0.2073, 0.8018], ["N", 0.143, 0.0312, 0.6688], ["N", 0.3784, 0.0947, 0.7642], ["N", 0.2948, 0.4759, 0.6827], ["Si", 0.5515, 0.5593, 0.8939], ["N", 0.5973, 0.6394, 0.8198], ["Si", 0.0143, 0.0179, 0.9312], ["O", 0.6055, 0.7784, 0.9599], ["N", 0.8778, 0.3175, 0.9123], ["Si", 0.1085, 0.4077, 0.7682], ["N", 0.4779, 0.4164, 0.8752], ["O", 0.1289, 0.793, 0.9642], ["Si", 0.8028, 0.4046, 0.8514], ["N", 0.6969, 0.5843, 0.9143], ["Si", 0.8175, 0.4317, 0.7612], ["N", 0.3236, 0.9309, 0.8099], ["Si", 0.5369, 0.9053, 0.6496], ["Si", 0.2691, 0.7564, 0.81], ["N", 0.3882, 0.7652, 0.6362], ["Si", 0.2634, 0.4949, 0.8289], ["Si", 0.9708, 0.2923, 0.8291], ["O", 0.137, 0.3516, 0.96], ["N", 0.5956, 0.0672, 0.6351], ["O", 0.8906, 0.7291, 0.8143], ["N", 0.3014, 0.9686, 0.6921], ["Si", 0.3744, 0.8689, 0.7045], ["N", 0.6616, 0.3144, 0.7773], ["Si", 0.6381, 0.3666, 0.7063], ["Si", 0.5726, 0.1992, 0.6501], ["O", 0.7134, 0.7486, 0.6735], ["N", 0.1201, 0.5174, 0.6418], ["N", 0.788, 0.4167, 0.7246], ["Si", 0.1406, 0.875, 0.6733], ["Si", 0.8956, 0.3508, 0.7217], ["O", 0.5006, 0.4786, 0.6414], ["Si", 0.1603, 0.4965, 0.9464], ["N", 0.3976, 0.1021, 0.9664], ["N", 0.4141, 0.7803, 0.8882], ["Si", 0.2726, 0.2889, 0.7869], ["N", 0.7955, 0.0061, 0.6802], ["Si", 0.3223, 0.1174, 0.6745], ["O", 0.3623, 0.2768, 0.6844], ["Si", 0.3534, 0.8918, 0.8819], ["Si", 0.12, 0.4188, 0.6718], ["Si", 0.7273, 0.9743, 0.7731], ["O", 0.605, 0.8708, 0.8414], ["N", 0.6802, 0.365, 0.6379], ["N", 0.4294, 0.2113, 0.8343], ["N", 0.8235, 0.3105, 0.8242], ["Si", 0.858, 0.9102, 0.7374], ["O", 0.026, 0.0366, 0.9645], ["Si", 0.5432, 0.7523, 0.8152], ["Si", 0.3306, 0.0601, 0.9343], ["N", 0.3591, 0.6722, 0.8163], ["Si", 0.4726, 0.6369, 0.9481], ["N", 0.1777, 0.8375, 0.8786], ["N", 0.7956, 0.1761, 0.9558], ["O", 0.5931, 0.2279, 0.6852], ["N", 0.3202, 0.625, 0.9604], ["Si", 0.5223, 0.7862, 0.7451], ["N", 0.7017, 0.3781, 0.9559], ["O", 0.7268, 0.1116, 0.7828], ["N", 0.9533, 0.5251, 0.8702], ["N", 0.7068, 0.4757, 0.8384], ["N", 0.225, 0.2817, 0.6365], ["N", 0.5176, 0.6499, 0.7218], ["Si", 0.9993, 0.6595, 0.9506], ["N", 0.4137, 0.0392, 0.9059], ["N", 0.4299, 0.5702, 0.9151], ["N", 0.0226, 0.456, 0.6971], ["Si", 0.3515, 0.3832, 0.6617], ["N", 0.9997, 0.5018, 0.9595], ["O", 0.9798, 0.0487, 0.7198], ["N", 0.1001, 0.6594, 0.8079], ["N", 0.1234, 0.2571, 0.7698], ["Si", 0.009, 0.4195, 0.8883], ["Si", 0.6779, 0.667, 0.7049], ["N", 0.6572, 0.7511, 0.8856], ["O", 0.8464, 0.6477, 0.9628], ["O", 0.9516, 0.1088, 0.9165], ["Si", 0.0857, 0.1329, 0.6532], ["Si", 0.7909, 0.8955, 0.6563], ["N", 0.176, 0.0359, 0.9201], ["Si", 0.9308, 0.1319, 0.6985], ["O", 0.0969, 0.8592, 0.7753], ["N", 0.9487, 0.1403, 0.8182], ["Si", 0.2647, 0.1951, 0.8354], ["Si", 0.7975, 0.7497, 0.8995], ["O", 0.5448, 0.5198, 0.9619], ["N", 0.6922, 0.9307, 0.7357], ["Si", 0.2272, 0.696, 0.6505], ["Si", 0.3429, 0.5383, 0.7176], ["N", 0.2391, 0.5048, 0.7447], ["Si", 0.5829, 0.1177, 0.8841], ["N", 0.6814, 0.0384, 0.8951]]}, "definitions": "The barrier for holes is the channel's valence edge less the insulator's, and that for electrons is the insulator's conduction edge less the channel's. By our own rule, the glass's valence edge passes over one filled level for every 20 anions, which in oxides usually puts it 0.2 to 0.7 eV under the highest, and with nitrogen can put it further. Its conduction edge passes over up to as many empty levels that are spread over fewer than ten atoms.", "run_times": ["r²SCAN and HSE06 on the channel's crystal (4 atoms): 11 s on 16 vCPUs (Intel Xeon).", "melt, quench and vibrations of the glass with PET-MAD, 6 runs (129 atoms): 2,822 to 3,154 s each on 4 vCPUs (AMD EPYC).", "r²SCAN relaxation of the glass in the DFT code, 5 runs (129 atoms): 83 to 142 s each on 16 vCPUs (AMD EPYC, Intel Xeon).", "levels of the glass in the DFT code, once with HSE06 and twice with dielectric-dependent PBE0, 5 runs (129 atoms): 141 to 441 s each on 16 vCPUs (AMD EPYC, Intel Xeon).", "r²SCAN relaxation of the glass in the DFT code, with no result: 363 s on 16 vCPUs (Intel Xeon).", "melt and quench of the insulator on the channel with PET-MAD, 10 runs (311 atoms): 943 to 1,891 s each on 16 vCPUs (AMD EPYC, Intel Xeon).", "r²SCAN relaxation of the stack in the DFT code, 10 runs (401 atoms): 306 to 1,859 s each on 16 vCPUs (AMD EPYC, Intel Xeon)."]}